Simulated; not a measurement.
{"conductor": "TiSi2 (C54)", "space_group": "Fddd (70)", "shape": "a free-standing wire along [100]", "atoms_in_the_bare_cut's_repeat": "Ti5Si10", "nominal_diameter_nm_at_r²SCAN's_lattice": 0.75, "series": ["The wires of TiSi2 (C54) along [100]", "Conductors' bare wires of about 0.8 nm in diameter"], "about": "The ballistic conductance counts the channels that are open along the current, with the atoms at rest. It's the most that this perfect periodic structure could pass, with ideal contacts, and isn't a resistivity: a real line conducts far less once it's longer than a mean free path, and roughness can scatter its surface's states most.", "method": "Plane-wave PAW DFT in VASP, in r²SCAN, PBEsol and RPBE, at 450 eV, with the datasets Si and Ti_pv, about 11 Å of vacuum and no dipole correction. The structure is r²SCAN's, and in PBEsol and RPBE it's scaled evenly to that method's own bulk volume, without being relaxed again. The self-consistent run, which gives the work function, has a Gaussian smearing of 0.06 eV, and k-points that span 60 Å or more. In its fixed potential we took the bands and their slopes at 38 k-points in r²SCAN, on a mesh that is 3 times as fine near the Fermi level. Our own script then continued each level linearly across its cell of that mesh, found the chemical potential at 300 K, and averaged the number of open channels over the electrons' energies. The bulk's values are calculated likewise, along the same direction. The nominal diameter and cross-section are those of a cylinder that holds the conductor's atoms at the bulk's mean volume for an atom. The excess energy is at 0 K, over as much of the bulk crystal as its atoms make. 1 fΩ m² is 10⁻¹⁵ Ω m², and one quantum is 77.5 µS.", "structure_found_by": "Of the round cuts of about this diameter through the crystal, we took the one that breaks the fewest bonds for its girth and keeps near the formula, by a count of bonds and not by DFT. It keeps r²SCAN's bulk lattice along its axis, in the shortest repeat. PBEsol relaxed all its atoms, both as cut and from a shaken start with no symmetry. The shaken one ended no lower, to within 6 meV, so r²SCAN then relaxed the other. Longer repeats and other packings weren't searched, so it needn't be the lowest form, and a real wire might reconstruct or break up. r²SCAN's relaxation has 0.1 eV of smearing, and k-points that span 40 Å or more. With those it also tried a start with parallel moments and one with mixed signs. No moment of 0.1 μB stayed that lowers the cell by 3 meV, so the final runs start with no spin. r²SCAN was also searched again with its final run's settings, from parallel and mixed moments, and the lowest settled state is taken if it's over 3 meV lower, in that method alone and with no further relaxation.", "tests": "Our sums gave free electrons' exact conductance within 1% in one, two and three dimensions, but they can miscount at a node or a small gap, usually upwards, unless the mesh there is very fine. Several metals' bulk conductances are within about 1% of those that a second code, our DFT code, gave by another method, and CoSi's and CuAl2's within 3%. A finer mesh moved most tested bulks' by at most about 1%. In six wires, of Cu, Ru, Mo, NiAl, CoSi and NbAs, a cutoff of 600 eV, 5 Å more vacuum or denser k-points in the self-consistent run moved r²SCAN's conductance by at most 1.3%, its excess energy by 0.2% and its work function by 0.09 eV (2%). Two other settings matter more. ", "lab_check": "The conductance hasn't been checked against measurements. The work functions missed our check, on 24 clean faces of ten elements, in films of 1.5 nm or more, against Derry, Kern and Worth's recommended values (as arXiv:1902.07811 quotes them). On average r²SCAN's were 0.28 eV (5.9%) off, PBEsol's 0.20 eV (4.2%) and RPBE's 0.41 eV (8.7%), mostly too low, where our mark was 5%. Their changes between faces were 38 to 43% off, against a mark of 35%, though about 89% had the right sign.", "doubts": ["Some of these results are doubtful; see the notes after them."], "results": {"r²SCAN": {"ballistic_conductance_along": {"[100]": {"in_quanta_of_2e2_over_h": 1.98, "per_area_of_the_cross_section_per_fOhm_m2": 0.35, "the_bulk's_per_fOhm_m2": 0.669, "over_the_bulk's": 0.523, "quanta_with_the_chemical_potential_shifted_by_eV": {"-0.2": 2.55, "-0.1": 2.39, "+0.1": 1.43, "+0.2": 1.29}, "conductivity_over_the_bulk's_if_all_states_had_one_lifetime": 0.26}}, "density_of_states_at_the_chemical_potential_per_eV_and_atom_of_the_conductor": 0.329, "the_bulk's_density_of_states": 0.356, "work_function_eV": 4.41, "excess_energy_eV_per_atom": 0.821, "excess_energy_per_nominal_surface_J_m2": 1.76}, "PBEsol": {"lengths_scaled_by": 0.9958, "ballistic_conductance_along": {"[100]": {"in_quanta_of_2e2_over_h": 1.94, "per_area_of_the_cross_section_per_fOhm_m2": 0.345, "the_bulk's_per_fOhm_m2": 0.672, "over_the_bulk's": 0.513, "quanta_with_the_chemical_potential_shifted_by_eV": {"-0.2": 2.31, "-0.1": 2.56, "+0.1": 1.3, "+0.2": 1.47}, "conductivity_over_the_bulk's_if_all_states_had_one_lifetime": 0.234}}, "density_of_states_at_the_chemical_potential_per_eV_and_atom_of_the_conductor": 0.423, "the_bulk's_density_of_states": 0.38, "work_function_eV": 4.39, "excess_energy_eV_per_atom": 0.935, "excess_energy_per_nominal_surface_J_m2": 2.02}, "RPBE": {"lengths_scaled_by": 1.0101, "ballistic_conductance_along": {"[100]": {"in_quanta_of_2e2_over_h": 1.98, "per_area_of_the_cross_section_per_fOhm_m2": 0.342, "the_bulk's_per_fOhm_m2": 0.661, "over_the_bulk's": 0.517, "quanta_with_the_chemical_potential_shifted_by_eV": {"-0.2": 2.34, "-0.1": 2.7, "+0.1": 1.29, "+0.2": 1.39}, "conductivity_over_the_bulk's_if_all_states_had_one_lifetime": 0.245}}, "density_of_states_at_the_chemical_potential_per_eV_and_atom_of_the_conductor": 0.417, "the_bulk's_density_of_states": 0.397, "work_function_eV": 4.27, "excess_energy_eV_per_atom": 0.725, "excess_energy_per_nominal_surface_J_m2": 1.52}}, "agreement_on_the_conductance_per_area": {"[100]": {"range_across_methods_as_percent_of_their_mean": 2, "it_is": "below the bulk's in every method"}}, "inside_the_wire": {"about": "In r²SCAN. The shares of the conductance along [100] weigh each state by its projections on the atoms' spheres, which favour d orbitals.", "a_bond_joins_atoms_of_the_ideal_cut_within_A": 3.06, "percent_of_the_bulk's_bonds_lost": 32, "mean_change_in_a_bond's_length_percent": 1.9, "widest_distance_across_between_nuclei_A": 6.6, "percent_of_atoms_that_lost_a_bond": 87, "percent_of_the_conductance_on_those": 79}, "structure_in_r²SCAN": {"repeat_A": [[4.7813, 0.0, 0.0]], "currents'_directions": {"[100]": [1.0, 0.0, 0.0]}, "atoms_A": [["Si", 0.065, 4.744, 7.89], ["Ti", 2.537, 3.483, 7.714], ["Si", 1.319, 4.626, 10.051], ["Si", 0.242, 2.753, 6.658], ["Si", 2.452, 6.193, 7.882], ["Ti", 3.735, 5.563, 9.915], ["Si", 2.891, 3.086, 10.505], ["Si", 3.578, 4.468, 5.543], ["Ti", 1.122, 5.664, 5.818], ["Si", 1.638, 3.273, 4.811], ["Si", 1.423, 6.941, 10.05], ["Ti", 0.286, 2.445, 9.244], ["Ti", 0.061, 7.272, 7.883], ["Si", 2.66, 1.258, 9.157], ["Si", 3.483, 6.856, 5.742]]}, "notes_on_the_results": {"doubts": ["An atom moved by 1.4 Å from the ideal cut, so this has partly rebuilt itself, and may no longer have the named faces or the crystal's packing."]}, "run_times": ["r²SCAN relaxation of a bulk crystal, in VASP, 2 runs (6 atoms): 101 to 345 s each on 16 vCPUs (AMD EPYC).", "r²SCAN bands of a bulk crystal, in VASP (6 atoms): 865 s on 32 vCPUs (AMD EPYC).", "PBEsol relaxation of a bulk crystal, in VASP, 2 runs (6 atoms): 52 to 232 s each on 16 vCPUs (AMD EPYC).", "PBEsol bands of a bulk crystal, in VASP (6 atoms): 338 s on 32 vCPUs (Intel Xeon).", "RPBE relaxation of a bulk crystal, in VASP, 2 runs (6 atoms): 48 to 154 s each on 16 vCPUs (AMD EPYC).", "RPBE bands of a bulk crystal, in VASP (6 atoms): 447 s on 32 vCPUs (AMD EPYC).", "PBEsol relaxation of a wire, in VASP, which ended unfinished, 4 runs (15 atoms): 421 to 702 s each on 32 vCPUs (AMD EPYC, Intel Xeon).", "PBEsol relaxation of a wire, in VASP, 2 runs (15 atoms): 273 to 500 s each on 32 vCPUs (AMD EPYC).", "r²SCAN relaxation of a wire, in VASP (15 atoms): 1,330 s on 32 vCPUs (AMD EPYC).", "r²SCAN single point of a wire, in VASP, 4 runs (15 atoms): 270 to 523 s each on 32 vCPUs (AMD EPYC, Intel Xeon).", "r²SCAN bands of a wire, in VASP (15 atoms): 449 s on 32 vCPUs (AMD EPYC).", "r²SCAN single point of a bulk crystal, in VASP (6 atoms): 610 s on 16 vCPUs (AMD EPYC).", "PBEsol bands of a wire, in VASP (15 atoms): 354 s on 32 vCPUs (Intel Xeon).", "PBEsol single point of a bulk crystal, in VASP (6 atoms): 148 s on 16 vCPUs (AMD EPYC).", "RPBE bands of a wire, in VASP (15 atoms): 288 s on 32 vCPUs (AMD EPYC).", "RPBE single point of a bulk crystal, in VASP (6 atoms): 197 s on 16 vCPUs (AMD EPYC)."]}